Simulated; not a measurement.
{"formula": "NiGe(BO3)2", "space_group": "R-3", "property": "lattice thermal conductivity", "of": {"temperature_K": 600}, "method": {"name": "the phonons' Boltzmann equation with three-phonon, four-phonon and isotope scattering but none by spins, and wave-like tunnelling between branches, on forces from r²SCAN+U", "program": "The DFT code, phono3py 4.13 and FourPhonon 1.3, with our own scripts for the force constants", "known_error": "In our test of r²SCAN near 300 K on 44 crystals that are bonded in three dimensions, it lay typically 13% above single crystals' measured values and 50% above polycrystals', and one in ten was off by a factor of 2. None of those was a metal or a magnet, or held hydrogen."}, "notes": ["The conductivity is a mean over directions, for the perfect lattice as it is at 0 K, whether or not that survives to this temperature.", "The force constants were fitted to the forces in 142 randomly displaced supercells, with Born charges found by perturbation theory with PBEsol+U, on the crystal as relaxed in that, with a U of 6.2 eV on Ni.", "The forces are those of the ferromagnetic state that was calculated, at 0 K. Heat that the spins carry is left out, and so is their scattering of phonons. That scattering would lower the lattice's part, above all where the spins are disordered. In our test at 300 K, MnF₂, MnO and MnTe, and NiO and Fe₂O₃ with a U, came out at 0.7 to 1.4 times their measured conductivities, but Cr₂O₃ at 3.4 times.", "The strongest bonds set the cubic forces' share, which says little of a loosely held atom.", "The carriers' medians are weighted by the heat that each mode carries, and that of the free path needn't be the product of the other two. These medians follow whichever modes still carry the heat, so more scattering can raise them.", "Branches are counted from the lowest at each wavevector.", "The phonons' mesh has 1,089 wavevectors, and a listed mode's share of the heat is that of all its equivalent wavevectors together. The modes nearest Γ also stand for the longer waves that the mesh misses, so their shares, and those of the lowest frequencies, depend on the mesh.", "Tunnelling between branches is in the conductivity, and is left out of the shares of the heat and of the medians.", "The crystal is taken as perfectly ordered, and any mixing of its elements on one kind of site, as in a solid solution, would usually lower the conductivity, and greatly if their masses differ widely.", "The heat capacity and the diffusivity too are the vibrations' alone.", "Wavevectors q are in the reciprocal axes of the conventional cell.", "The remaining notes are on the crystal's structure and ground state.", "In our tests on oxides of divalent Mn or Ni, the gap in r²SCAN with a U was mostly too narrow, by up to 1.8 eV.", "r²SCAN+U can choose the wrong magnetic order, or give one to a crystal that really has none."], "caution": "The crystal's structure or ground state is in some doubt; see the notes after the results.", "values": {"conductivity_W_per_m_K": 10, "conductivity_by_axis_W_per_m_K": {"a": 11, "b": 11, "c": 8.0}, "isotopically_pure_conductivity_W_per_m_K": 10, "conductivity_in_100_nm_grains_W_per_m_K": 7.5, "conductivity_by_axis_within_one_100_nm_grain_W_per_m_K": {"a": 8.5, "b": 8.5, "c": 5.5}, "frequency_below_which_heat_is_carried_in_100_nm_grains_cm-1": {"50%": 135, "90%": 330}, "percent_of_heat_by_the_lowest_three_branches_in_100_nm_grains": 78, "lattice_thermal_diffusivity_mm2_per_s": 2.5, "isochoric_heat_capacity_MJ_per_m3_K": 4.03, "heat_carriers": {"median_free_path_nm": 23, "median_speed_km_per_s": 4.6, "median_lifetime_ps": 5.1, "percent_of_heat_capacity_that_carries_half_the_heat": 1.1}, "frequency_below_which_heat_is_carried_cm-1": {"50%": 121, "90%": 281}, "percent_of_heat_by_frequency_cm-1": {"0 to 50": 7, "50 to 100": 34, "100 to 150": 27, "150 to 200": 15, "200 to 250": 4, "250 to 300": 3, "300 to 350": 3, "350 to 400": 2, "over 400": 4}, "percent_of_heat_by_branch": {"1": 27, "2": 29, "3": 27, "4": 2, "5": 2, "6": 1, "7 to 30": 11}, "modes_that_carry_the_most_heat": [{"branch": 3, "at": "q = (1/11, 0, 0)", "equivalent_wavevectors": 6, "frequency_cm-1": 73, "speed_km_per_s": 9.4, "lifetime_ps": 12, "percent_of_heat": 5.0}, {"branch": 2, "at": "q = (1/11, 0, 0)", "equivalent_wavevectors": 6, "frequency_cm-1": 43, "speed_km_per_s": 5.6, "lifetime_ps": 26, "percent_of_heat": 3.9}, {"branch": 3, "at": "q = (0, 0, 1/3)", "equivalent_wavevectors": 2, "frequency_cm-1": 57, "speed_km_per_s": 7.1, "lifetime_ps": 38, "percent_of_heat": 3.5}, {"branch": 2, "at": "q = (1/11, 0, 1/3)", "equivalent_wavevectors": 6, "frequency_cm-1": 52, "speed_km_per_s": 4.8, "lifetime_ps": 31, "percent_of_heat": 3.0}, {"branch": 3, "at": "q = (0, 1/11, 1/3)", "equivalent_wavevectors": 6, "frequency_cm-1": 84, "speed_km_per_s": 7.8, "lifetime_ps": 8.8, "percent_of_heat": 2.3}, {"branch": 1, "at": "q = (0, 1/11, 1/3)", "equivalent_wavevectors": 6, "frequency_cm-1": 54, "speed_km_per_s": 4.8, "lifetime_ps": 23, "percent_of_heat": 2.3}, {"branch": 3, "at": "q = (1/11, 0, 1/3)", "equivalent_wavevectors": 6, "frequency_cm-1": 90, "speed_km_per_s": 8.4, "lifetime_ps": 5.7, "percent_of_heat": 1.7}, {"branch": 1, "at": "q = (1/11, 0, 1/3)", "equivalent_wavevectors": 6, "frequency_cm-1": 49, "speed_km_per_s": 4.7, "lifetime_ps": 17, "percent_of_heat": 1.6}], "heat_capacity_weighted_anharmonic_linewidth_percent_of_frequency": 1.9, "cubic_forces_at_classical_thermal_displacements_percent_of_harmonic": 17, "four_phonon_percent_of_heat_carrying_phonons_scattering": 7, "tunnelling_percent_of_conductivity": 5}, "structure": {"cell": {"a": 4.568, "c": 14.249}, "sites": [["Ni", "3a", 0, 0, 0], ["Ge", "3b", 0, 0, 0.5], ["B", "6c", 0, 0, 0.2433], ["O", "18f", 0.0209, 0.3111, 0.2447]], "relaxed_in": "r²SCAN+U (U = 2.4 eV on Ni)", "starting_structure": "a calculated one from the Open Quantum Materials Database"}, "ground_state": {"method": "r²SCAN+U", "program": "dft", "energy_above_hull_meV_per_atom": 0, "magnetic_order": "ferromagnetic", "kind_of_order_is_decided_in_this_method": false}, "notes_on_the_results": {"notes": ["The conductivity would be 7% higher without four-phonon scattering, and 1% higher in the relaxation-time approximation.", "Our own correction for the longest sound waves, which phono3py's mesh samples poorly, gives 11% of the conductivity.", "The grains' walls are taken to scatter every phonon. The conductivity in grains includes 0.48 W/(m K) of tunnelling, which was calculated again with the walls' scattering added to the modes' widths. The values by axis within one grain include tunnelling.", "Tunnelling isn't calculated again for the mean values without four-phonon scattering and with one isotope of each element, but is held at 0.48 W/(m K).", "By the fitted force constants, the lowest optical mode at Γ is 235 cm⁻¹, moving the atoms mostly along c, with 67% of its kinetic energy on Ni and 29% on O; and the lowest mode of the waves that double the cell, at q = (0, 0, 3/2), is 120 cm⁻¹, moving the atoms mostly perpendicular to c, with 48% of its kinetic energy on Ge and 42% on O. A mode can be low because its atoms are heavy, so these shares needn't show which atom is held most loosely.", "A separate calculation of its harmonic spectrum, by frozen waves, found no imaginary mode at its own wavevectors.", "The remaining notes are on the crystal's structure and ground state.", "The magnetic order is undecided, since the lowest states are too close to rank with confidence.", "The gap depends on the order: in r²SCAN+U and on the same k-points, another state, with opposed spins and no net moment, has a gap that is 0.15 eV wider."]}, "run_times": {"this_property": ["Drawing of randomly displaced supercells: 2 s on 4 vCPUs (Intel Xeon).", "r²SCAN+U single point, 86 runs (spin-polarised): from 9 s (30 atoms, 12 k-points) to 2.5 min (50 atoms, 9 k-points) on 4 vCPUs, summing to 41 min.", "r²SCAN+U single point, 60 runs (spin-polarised): from 6 s (40 atoms, 12 k-points) to 29 s (50 atoms, 9 k-points) on 16 vCPUs, summing to 12 min.", "PBEsol+U single point, 2 runs (10 atoms, spin-polarised): 9 s (100 k-points) and 19 s (448 k-points) on 4 vCPUs (Intel Xeon).", "PBEsol+U relaxation (10 atoms, 100 k-points, spin-polarised, 6 steps): 7 s on 4 vCPUs (Intel Xeon 6975P-C).", "PBEsol+U single point with band energies, 3 runs (10 atoms, 448 k-points, spin-polarised): from 7 s (bands at 57 k-points) to 19 s (bands at 86 k-points) on 4 vCPUs, summing to 37 s.", "PBEsol+U DFPT permittivity and Born charges with their ground state (10 atoms, 100 k-points, 144-point k-mesh for the field's response in a reduced basis, 720-point k-mesh for the sum of the electric susceptibility, spin-polarised): 2.5 min on 4 vCPUs (Intel Xeon 6975P-C).", "phono3py and FourPhonon, phonon Boltzmann transport with three-phonon scattering and randomly sampled four-phonon processes, after a fit of force constants to given forces (10 atoms, 1,089 three-phonon q-points): 3.8 min on 16 vCPUs (AMD EPYC).", "Together these used 7.2 vCPU-hours."]}}